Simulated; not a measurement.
{"formula": "Cs2CdGe3S8", "space_group": "P2_12_12_1", "property": "relaxed structure and ground state", "method": {"name": "r²SCAN-L", "program": "VASP 6.6.1", "in_general": "The crystal is relaxed with density functional theory in VASP, a plane-wave PAW code, using r²SCAN-L, a meta-GGA functional that takes the density's Laplacian in place of the orbitals' kinetic energy, with spin. DFT starts from a learned potential's guess (PET-MAD or PET-OMat) where that lies near the starting structure, and from the starting structure too where the guess goes far. A few collinear magnetic orders are tried wherever a moment survives, and the relaxation keeps the starting symmetry unless such an order lowers it. All this is at 0 K, for perfectly ordered crystals, without zero-point energy, spin–orbit coupling, a Hubbard U or long-range dispersion forces. VASP gives the energies, forces and stresses, and our own optimiser moves the atoms and the cell, with the stress corrected for the finite cutoff. With moments it converges badly in VASP at these settings. In our tests on 16 small magnets a tenth of its runs failed, and only four crystals had a result after four or more hours on 16 CPUs. Four elements that it doesn't take here converged in it to energies that seem too low by over 0.1 eV per atom, and a compound could do the same.", "caveats": ["In our tests this functional took one or more elements, which it isn't run on, to energies that seem too low by over 0.1 eV per atom. A compound could do the same."]}, "structure": {"cell": {"a": 7.472, "b": 12.849, "c": 17.188}, "sites": [["Cs", "4a", 0.2216, 0.2006, 0.3497], ["Cs", "4a", 0.2479, 0.1318, 0.9447], ["Cd", "4a", 0.0254, 0.9978, 0.6515], ["Ge", "4a", 0.0256, 0.5318, 0.3455], ["Ge", "4a", 0.2287, 0.5507, 0.678], ["Ge", "4a", 0.2443, 0.5507, 0.0182], ["S", "4a", 0.0016, 0.1208, 0.7671], ["S", "4a", 0.0082, 0.4251, 0.2387], ["S", "4a", 0.0039, 0.1109, 0.5289], ["S", "4a", 0.0076, 0.4181, 0.4484], ["S", "4a", 0.2144, 0.1285, 0.1516], ["S", "4a", 0.2035, 0.383, 0.6375], ["S", "4a", 0.2354, 0.382, 0.0568], ["S", "4a", 0.2372, 0.3715, 0.8445]], "relaxed_in": "r²SCAN-L", "starting_structure": "a measured one from the Crystallography Open Database", "before_relaxation": {"space_group": "P2_12_12_1", "cell": {"a": 7.419, "b": 12.51, "c": 17.084}, "sites": [["Cs", "4a", 0.231, 0.1928, 0.3487], ["Cs", "4a", 0.2479, 0.1322, 0.9452], ["Cd", "4a", 0.0298, 0.9992, 0.6518], ["Ge", "4a", 0.029, 0.5297, 0.3461], ["Ge", "4a", 0.2315, 0.5481, 0.6774], ["Ge", "4a", 0.239, 0.5552, 0.0172], ["S", "4a", 0.0041, 0.1182, 0.7701], ["S", "4a", 0.009, 0.4218, 0.2393], ["S", "4a", 0.0097, 0.1158, 0.5307], ["S", "4a", 0.0124, 0.4124, 0.448], ["S", "4a", 0.2104, 0.1294, 0.15], ["S", "4a", 0.2138, 0.3768, 0.6371], ["S", "4a", 0.2323, 0.3833, 0.056], ["S", "4a", 0.2336, 0.3716, 0.8437]]}}, "values": {"volume_Å3_per_atom": 29.47, "density_g_per_cm3": 3.43, "formation_energy_eV_per_atom": -0.807, "band_gap_eV": 2.54, "least_direct_gap_eV": 2.54, "magnetic_order": "none"}, "measured": ["Measured at an unlisted temperature: a = 7.419 Å, b = 12.510 Å and c = 17.084 Å (Morris et al., Chemistry of Materials, 2013; COD 4001809). The relaxed volume is 4.1% larger. In the measured cell, the relaxed fractional coordinates put every atom within 0.13 Å of its measured place."], "notes_on_the_results": {"notes": ["Relaxed Cs₂CdGe₃S₈: space group P2_12_12_1, 56 atoms in the primitive cell, 29.47 Å³ per atom, 3.43 g/cm³", "Neighbours: Cs1 has 10 S at 3.53 to 4.35 Å and 5 Ge at 4.32 to 4.58 Å [1 more S at 4.83 Å]. Cs2 has 9 S at 3.53 to 3.91 Å. Cd has 4 S (1 at 2.53, 2 at 2.55 and 1 at 2.57 Å) [CdS₄ tetrahedron, angles 101 to 117°]. Ge1, Ge2 and Ge3 have 4 S at 2.16 to 2.30 Å [GeS₄ tetrahedron, angles 95 to 118°]. S1 and S5 have 1 Ge at 2.16 to 2.18 Å, 1 Cd at 2.53 to 2.55 Å (Ge–S–Cd 98 to 105°) and 2 Cs at 3.53 to 3.70 Å. S2 and S7 have 2 Ge at 2.25 to 2.30 Å (84 to 104° apart) and 3 Cs at 3.65 to 4.22 Å. S3 has 1 Ge at 2.17 Å, 1 Cd at 2.57 Å (Ge–S–Cd 99°) and 3 Cs (1 at 3.67, 1 at 3.83 and 1 at 3.91 Å). S4 has 2 Ge at 2.24 and 2.30 Å (104° apart) and 3 Cs (1 at 3.64, 1 at 3.82 and 1 at 4.35 Å). S6 has 2 Ge at 2.26 and 2.27 Å (85° apart) and 2 Cs at 3.76 and 4.02 Å. S8 has 1 Ge at 2.16 Å, 1 Cd at 2.55 Å (Ge–S–Cd 105°) and 1 Cs at 3.53 Å. The shortest Ge–Ge distance is 3.05 Å and Cd–Ge 3.56 Å.", "Formation energy: −0.807 eV per atom, from bcc Cs (space group Im-3m), hcp Cd (space group P6_3/mmc), Ge (space group Fd-3m) and orthorhombic S₈ (space group Fddd).", "Magnetism: no moments survive from a start with parallel spins.", "Band gap (r²SCAN-L): 2.54 eV, direct, at a point near k = (0, 0.17, 0). Here k is in the reciprocal axes of the conventional cell."]}, "run_times": {"this_calculation": ["The learned potential PET-MAD, first guess at the structure, which DFT may not use (56 atoms): 31 s on 4 vCPUs (Intel Xeon).", "VASP, r²SCAN-L single point, 2 runs (56 atoms): 41 min (4 k-points, spin-polarised, light settings) and 62 min (16 k-points) on 16 vCPUs.", "The learned potential PET-OMat, finite-difference Hessian to precondition DFT's relaxation (56 atoms): 20 s on 4 vCPUs (AMD EPYC).", "VASP, r²SCAN-L relaxation (56 atoms, 4 k-points, 7 steps): 89 min on 32 vCPUs (AMD EPYC).", "VASP, r²SCAN-L single point with band energies (56 atoms, 8 k-points, bands at 53 k-points): 71 min on 32 vCPUs (AMD EPYC).", "Together these used 113 vCPU-hours."]}}